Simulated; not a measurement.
{"formula": "Hf6CoSi2", "space_group": "P-62m", "property": "plasma frequency and Fermi velocity", "method": {"name": "r²SCAN", "program": "The DFT code and BoltzTraP2 26.3.1", "known_error": "In our tests on 28 metals, its plasma frequencies missed the measured ones by 13% in the median and were mostly too high, most of all in the magnets Fe and FeSn, at 1.7 and 2.6 times the measured."}, "notes": ["BoltzTraP2 interpolated the bands from 280 irreducible k-points. The sums over the Fermi surface are at 300 K, without spin–orbit coupling. The plasma frequency is Drude's, unscreened. All electrons are taken to have one mean free path λ, which isn't calculated. Correlations that make electrons heavier are left out.", "The remaining notes are on the crystal's structure and ground state.", "r²SCAN puts the magnetic metals Cr, Fe and Co too low in energy beside many of their compounds, so one that has been made can seem unstable, most of all where that element is among its competing phases."], "values": {"plasma_frequency_eV": 3.71, "rms_fermi_velocity_1e5_m_per_s": 3.39, "resistivity_times_mean_free_path_1e-16_ohm_m2": 12.7, "lowest_plasma_frequency_eV": 2.45, "highest_plasma_frequency_eV": 5.41, "resistivity_times_mean_free_path_along_best_axis_1e-16_ohm_m2": 6.13, "resistivity_times_mean_free_path_along_worst_axis_1e-16_ohm_m2": 27.3}, "structure": {"cell": {"a": 7.489, "c": 3.412}, "sites": [["Hf", "3f", 0.4081, 0, 0], ["Hf", "3g", 0.7494, 0, 0.5], ["Co", "1a", 0, 0, 0], ["Si", "2d", "1/3", "2/3", 0.5]], "relaxed_in": "r²SCAN", "starting_structure": "a calculated one from the Alexandria database"}, "ground_state": {"method": "r²SCAN", "program": "dft", "energy_above_hull_meV_per_atom": 87, "magnetic_order": "none"}, "notes_on_the_results": {"notes": ["The plasma frequency is 2.45 eV in the ab plane and 5.41 along c, with a root mean square of 3.71. On their own k-mesh, these sums have 0.84 states per eV and atom at the Fermi level.", "The resistivity times λ is 27.3 × 10⁻¹⁶ Ω m² in the ab plane and 6.13 along c, with a harmonic mean of 12.7."]}, "run_times": {"this_property": ["r²SCAN single point with band energies, 2 runs (9 atoms, 324 k-points): 96 s (bands at 64 k-points) and 2.1 min (bands at 120 k-points) on 4 vCPUs (Intel Xeon).", "r²SCAN single point with band energies, 3 runs (9 atoms, 324 k-points): from 13 s (bands at 280 k-points) to 20 s (bands at 320 k-points) on 16 vCPUs (AMD EPYC), summing to 52 s.", "BoltzTraP2, band interpolation and Boltzmann transport, 3 runs (9 atoms, 9 bands): from 4 s (64 irreducible k-points) to 6 s (280 irreducible k-points) on 4 vCPUs (AMD EPYC), summing to 14 s.", "Together these used 30 vCPU-minutes."]}}